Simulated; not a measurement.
{"formula": "Pt5HgP", "space_group": "P4/mmm", "property": "electron–phonon coupling and superconductivity", "method": {"name": "Harmonic phonons and their coupling to the electrons by linear response in PBEsol, with spin–orbit coupling, and then the isotropic Eliashberg equations, with an assumed μ* of 0.13, the conventional value (arXiv:cond-mat/9604124), which we take at the phonons' root mean square energy", "program": "dft", "known_error": "In our tests on 11 heavy superconductors it gave 0.4 to 3.4 times the measured transition temperatures, and typically 0.8 times."}, "notes": ["The mesh of phonons stands for a supercell 14 Å wide. The electrons' smearing of 0.4 eV, with which the phonons were calculated, can hide a weak charge-density wave. For the sums over the Fermi surface, the phonons and their coupling were interpolated onto a much denser mesh.", "A transition temperature of zero means that none was found down to 0.1 K.", "It's in PBEsol since we don't run r²SCAN's linear response with spin–orbit coupling."], "caution": "Some of these results are doubtful; see the notes after them.", "structure": {"cell": {"a": 3.934, "c": 7.196}, "sites": [["Pt", "1a", 0, 0, 0], ["Pt", "4i", 0, 0.5, 0.3028], ["Hg", "1c", 0.5, 0.5, 0], ["P", "1b", 0, 0, 0.5]], "relaxed_in": "r²SCAN", "starting_structure": "a calculated one from the Materials Project"}, "values": {"electron_phonon_coupling_lambda": 0.28, "lambda_by_the_element_that_moves": {"Pt": 0.22, "Hg": 0.04, "P": 0.02}, "three_lowest_branches_share_of_lambda_percent": 30, "most_strongly_coupled_share_of_the_zone_that_gives_half_of_lambda_percent": 39, "superconducting_temperature_K": 0.0, "superconducting_temperature_at_other_mu_star_K": {"0.10": 0, "0.16": 0}, "superconducting_temperature_anisotropic_K": 0.0, "sommerfeld_coefficient_with_phonon_enhancement_mJ_per_K2_per_mol_of_formula_units": 9.6, "states_of_both_spins_at_fermi_level_per_eV_per_atom": 0.46, "plasma_energy_eV": 3.8, "root_mean_square_fermi_speed_1e6_m_per_s": 0.43, "coupling_weighted_logarithmic_mean_phonon_energy_meV": 10, "coupling_weighted_root_mean_square_phonon_energy_meV": 15, "lambda_times_mean_square_phonon_energy_meV2": 62, "phonon_energy_below_which_half_of_lambda_lies_meV": 10, "highest_phonon_energy_meV": 42}, "ground_state": {"method": "r²SCAN", "program": "dft", "energy_above_hull_meV_per_atom": 0, "magnetic_order": "none"}, "notes_on_the_results": {"notes": ["A separate calculation in r²SCAN, without spin–orbit coupling, found an imaginary harmonic phonon, of 3.9i meV. So the crystal may distort, or its softest phonons may depend much on the method or the meshes, and these values may be well off.", "The values aren't for the structure given, but for the one to which it relaxes again in PBEsol without spin–orbit coupling, where its volume is 1.8% smaller.", "With an eighth of the points on the mesh for the Fermi surface, λ comes out within 1%. The density of states on the mesh for the Fermi surface is 6% below the converged one, so λ is probably about as much too low. The figure that is given for the states at the Fermi level is the converged one, and not the mesh's. There were 2 runs, in which the phonons' mesh, the k-points and the Fermi surface's mesh stood for supercells of the following widths. At 12, 35 and 94 Å, the softest phonons depended much on their interpolation, and λ was 0.29. The run at 14, 27 and 110 Å gave this result. At q = (0.5, 0, 0), q = (0.5, 0, 0.5) and q = (0.5, 0.5, 0) in the reciprocal axes of the cell that is given, where a distortion would double the primitive cell, the phonons are merely interpolated, so an instability there could be missed."]}, "run_times": {"this_property": ["PBEsol single point, 2 runs (7 atoms): 5 s (810 k-points) and 6 s (72 k-points) on 4 vCPUs.", "PBEsol relaxation (7 atoms, 384 k-points, 5 steps): 6 s on 4 vCPUs (AMD EPYC).", "PBEsol+SOC DFPT electron–phonon coupling with its ground state, Boltzmann resistivity and Eliashberg equations, 2 runs (7 atoms, 18-point q-mesh, 9,216-point fine k- and q-mesh): 23 min (486 k-points) and 24 min (144 k-points) on 60 vCPUs (AMD EPYC).", "Together these used 47 vCPU-hours."]}}